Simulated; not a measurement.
{"formula": "Hf3Co8In", "space_group": "P3m1", "property": "Bader charges", "method": {"name": "r²SCAN, with Bader's analysis of the density", "program": "our DFT code", "known_error": "In our tests on over 100 crystals, our DFT code's and VASP's mean charges of an element differed by 0.01 e in the median, and by about 0.3 e at most, in perchlorates, where our DFT code's match a calculation with all the electrons."}, "notes": ["Sites are numbered by element in the order of the structure's list, and are given only where an element's atoms differ by 0.05 e or more.", "A Bader charge is not an oxidation state: in a salt it's usually smaller, and in an alloy it also counts how the atoms share the space.", "Our own script averages the atoms' charges, and gives any maximum of the density on a bond between two like atoms of a non-metal or metalloid to those atoms.", "Electrons between the atoms, as in an electride, count as an atom's unless the density has a maximum there.", "The values leave out spin–orbit coupling.", "The remaining notes are on the crystal's structure and ground state.", "r²SCAN puts the magnetic metals Cr, Fe and Co too low in energy beside many of their compounds, so one that has been made can seem unstable, most of all where that element is among its competing phases.", "r²SCAN can give a metal moments that are too large, or that the real one lacks, and can choose the wrong order."], "structure": {"cell": {"a": 4.859, "c": 8.018}, "sites": [["Hf", "1a", 0, 0, 0], ["Hf", "1a", 0, 0, 0.3747], ["Hf", "1b", "1/3", "2/3", 0.5136], ["Co", "1c", "2/3", "1/3", 0.4341], ["Co", "1c", "2/3", "1/3", 0.9415], ["Co", "3d", 0.4979, 0.5021, 0.1941], ["Co", "3d", 0.8353, 0.1647, 0.6871], ["In", "1b", "1/3", "2/3", 0.8847]], "relaxed_in": "r²SCAN", "starting_structure": "a calculated one from the Alexandria database"}, "values": {"mean_charges_e": {"Hf": 1.47, "Co": -0.56, "In": 0.09}, "charges_of_unlike_sites_e": {"Co1": -0.62, "Co2": -0.46, "Co3": -0.62, "Co4": -0.52}, "mean_basin_volumes_Å3": {"Hf": 13.5, "Co": 13.3, "In": 16.9}}, "ground_state": {"method": "r²SCAN", "program": "our DFT code", "energy_above_hull_meV_per_atom": 44, "magnetic_order": "ferromagnetic"}, "run_times": {"this_property": ["Our DFT code, r²SCAN single point with Bader charges (12 atoms, 600 k-points, spin-polarised): 97 s on 16 vCPUs (AMD EPYC)."]}}